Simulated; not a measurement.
{"formula": "La2O3", "space_group": "P-3m1", "property": "surface energy and band edges", "of": {"face": "(0 0 0 1)", "termination": "O, with La at 0.66 Å beneath it as cut"}, "method": {"name": "r²SCAN on a slab, with HSE06 for the band edges that are marked so", "program": "dft", "known_error": "In our tests on ten faces, ionisation energies were on average 0.4 eV off in HSE06 and 0.8 in r²SCAN, and up to 1.1 and 1.7 too low (MgO), and seven faces' affinities 0.3 and 0.4 eV off on average, and up to 0.9 and 1.2; the surface energy is untested."}, "notes": ["The cut breaks 14.9 La–O (2.45 Å) bonds per nm², for the two new faces together.", "The slab is bare and stoichiometric. A learned potential (PET-OMat) chose its cut and starting positions, from which r²SCAN relaxed it, with its middle held. A reconstruction may have been missed.", "The remaining notes are on the crystal's structure and ground state.", "The gap in r²SCAN is typically 20 to 30% too narrow, by our tests."], "values": {"surface_energy_J_per_m2": 0.8, "ionisation_energy_eV": 5.65, "electron_affinity_eV": 1.42, "ionisation_energy_hse06_eV": 6.31, "electron_affinity_hse06_eV": 1.02, "gap_at_face_eV": 4.23, "tensile_surface_stress_averaged_over_directions_N_per_m": 3.0, "outer_atoms_move_out_from_slab_middle_A": {"O": -0.06}}, "measured": ["Measured on La2O3 (P-3m1): electron affinity 1.9 eV."], "structure": {"cell": {"a": 3.935, "c": 6.126}, "sites": [["La", "2d", "1/3", "2/3", 0.2461], ["O", "1a", 0, 0, 0], ["O", "2d", "1/3", "2/3", 0.6461]], "relaxed_in": "r²SCAN", "starting_structure": "a calculated one from the Materials Project", "slab": {"atoms": 20, "thickness_A": 24.5, "surface_cell": {"a": 3.94, "b": 3.94, "gamma": 120.0}}}, "ground_state": {"method": "r²SCAN", "program": "dft", "energy_above_hull_meV_per_atom": 0, "magnetic_order": "none"}, "run_times": {"this_property": ["The learned potential PET-OMat, first guess at the structure, which DFT may not use (5 atoms): 8 s on 4 vCPUs (AMD EPYC).", "The learned potential PET-OMat, screening and relaxations of candidate slabs, 3 runs (at most 128 atoms): from 21 s (1 face) to 2.4 min (12 faces) on 16 vCPUs (AMD EPYC), summing to 3.6 min.", "r²SCAN relaxation in a fixed cell, 5 runs (cell with vacuum): from 19 s (20 atoms, 25 k-points, 2 steps) to 10 min (70 atoms, 10 k-points, 7 steps) on 16 vCPUs, summing to 14 min.", "r²SCAN relaxation in a fixed cell (15 atoms, 25 k-points, cell with vacuum, 3 steps): 17 s on 4 vCPUs (AMD EPYC).", "r²SCAN single point, 9 runs: from 4 s (5 atoms, 144 k-points) to 56 s (50 atoms, 4 k-points, cell with vacuum) on 4 vCPUs (AMD EPYC), summing to 2.6 min.", "r²SCAN single point, 3 runs (cell with vacuum): from 15 s (35 atoms, 18 k-points) to 63 s (70 atoms, 12 k-points) on 16 vCPUs (AMD EPYC), summing to 1.8 min.", "r²SCAN single point with band energies, 3 runs (cell with vacuum): from 6 s (20 atoms, 36 k-points, bands at 16 k-points) to 3.2 min (70 atoms, 12 k-points, bands at 21 k-points) on 16 vCPUs (AMD EPYC), summing to 3.8 min.", "r²SCAN single point with band energies, 2 runs (5 atoms, bands at 1 k-point): 2 s (75 k-points) and 3 s (108 k-points) on 4 vCPUs (AMD EPYC).", "HSE06 single point with band energies (5 atoms, 75 k-points, bands at 5 k-points): 12 s on 16 vCPUs (AMD EPYC).", "HSE06 single point, 3 runs (cell with vacuum): from 40 s (15 atoms, 16 k-points) to 9.6 min (50 atoms, 4 k-points) on 16 vCPUs (AMD EPYC), summing to 14 min.", "Together these used 10 vCPU-hours.", "These runs were for 3 cuts of its faces together."]}}